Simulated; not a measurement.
{"material": "amorphous Hf₅₅Si₄₅ oxide", "nominal_atomic_percent": {"Hf": 18.33, "O": 66.67, "Si": 15.0}, "how_its_cells_were_made": "The learned potential PET-MAD-S 1.6 cooled 6 melts of about 100 atoms (starting temperature 4100 to 4500 K) at 90 to 99 K/ps, with its pressure corrected to DFT's, to 45% of their starting temperature, and then to 300 K in a few ps. VASP, in r²SCAN+rVV10 without spin, then relaxed each glass's atoms and volume at 0 K. Springs kept the hot anions from pairing. So fast a quench leaves more disorder than a real glass has, and the composition may really crystallise or unmix.", "cell": "Number 1 of 6. One cell's values scatter about the glass's.", "atoms_in_the_cell": {"Hf": 18, "O": 66, "Si": 15}, "structure": {"method": "A learned potential's quench, last relaxed in r²SCAN+rVV10 by our DFT code.", "cubic_cell_side_angstrom": 10.962, "positions_angstrom": {"Hf": [[0.77, 7.76, 7.55], [6.74, 7.97, 3.55], [3.86, 2.47, 9.15], [8.35, 5.95, 1.33], [5.73, 6.84, 9.73], [9.08, 5.53, 7.55], [3.28, 10.64, 3.17], [1.67, 5.28, 1.55], [0.18, 4.82, 4.82], [8.69, 0.52, 3.28], [2.49, 8.34, 0.05], [7.18, 2.18, 5.72], [0.83, 3.37, 8.31], [4.76, 4.36, 3.58], [10.55, 10.95, 6.31], [1.51, 0.15, 8.92], [2.42, 2.41, 5.86], [4.74, 10.33, 0.13]], "O": [[2.9, 10.01, 9.9], [6.63, 9.71, 0.35], [9.28, 4.23, 4.67], [3.88, 3.42, 4.99], [8.09, 0.53, 9.84], [5.15, 6.44, 3.71], [8.19, 8.23, 4.79], [9.04, 4.11, 1.71], [0.65, 3.66, 0.98], [6.66, 3.96, 4.68], [4.32, 9.64, 6.61], [9.81, 10.19, 4.3], [3.65, 0.64, 4.99], [10.88, 6.16, 6.35], [9.04, 9.02, 10.05], [5.43, 3.4, 8.37], [9.98, 4.12, 8.51], [4.46, 7.18, 5.98], [9.11, 10.45, 1.55], [7.28, 5.43, 8.7], [7.88, 5.94, 5.98], [0.53, 1.39, 7.46], [7.16, 9.96, 2.97], [4.83, 1.05, 10.15], [4.69, 8.84, 3.85], [1.56, 7.58, 1.78], [6.88, 1.5, 3.67], [3.24, 3.97, 10.34], [2.03, 1.09, 2.55], [9.83, 7.14, 8.51], [9.83, 6.71, 0.21], [7.89, 7.96, 1.83], [0.69, 8.19, 9.75], [2.43, 6.3, 10.84], [2.76, 7.81, 7.79], [7.44, 3.11, 10.01], [1.37, 3.26, 3.92], [9.63, 2.15, 0.14], [1.52, 5.34, 8.68], [1.82, 2.0, 9.57], [7.78, 3.34, 7.27], [7.33, 1.55, 1.23], [1.78, 9.47, 3.7], [2.82, 3.35, 7.57], [10.36, 1.93, 2.66], [7.68, 5.99, 3.33], [10.43, 8.71, 6.16], [0.82, 1.04, 4.89], [8.86, 1.25, 5.31], [10.77, 10.89, 9.86], [2.46, 7.12, 4.25], [3.26, 9.66, 1.42], [3.38, 0.96, 7.5], [9.22, 10.56, 7.74], [4.97, 0.49, 2.01], [5.58, 8.1, 8.21], [4.26, 5.87, 8.99], [1.07, 9.83, 7.39], [3.28, 4.91, 2.46], [5.86, 0.91, 6.42], [4.49, 8.09, 10.75], [0.46, 5.58, 3.03], [0.78, 3.61, 6.28], [6.74, 6.0, 0.33], [10.71, 7.81, 3.73], [5.41, 3.13, 2.19]], "Si": [[6.94, 3.8, 8.61], [9.75, 8.62, 4.72], [10.19, 3.05, 1.34], [10.08, 7.77, 10.0], [8.08, 1.85, 10.74], [7.78, 9.56, 1.43], [4.27, 8.17, 7.27], [2.86, 5.34, 9.58], [4.06, 7.44, 4.45], [4.38, 0.25, 6.42], [7.88, 5.05, 4.66], [9.29, 10.52, 9.35], [6.05, 1.69, 2.24], [1.33, 7.97, 3.34], [0.91, 1.8, 3.45]]}}, "density": {"method": "The volume that VASP's r²SCAN+rVV10 gave after the learned potential's quench.", "known_error": "It was 4% from the measured density (root mean square) in 45 oxide glasses and dense films.", "g_per_cm3": 5.91}, "thermal_conductivity": {"method": "Calculated by the harmonic theory of Allen and Feldman, in r²SCAN+rVV10 without spin, by our plane-wave PAW DFT code. That relaxed the cell's atoms again at its volume, to 0.003 eV/Å, and found its force constants by perturbation theory, at 500 eV and Γ. They were interpolated to 4×4×4 wavevectors, with the long-ranged forces of the Born charges. A mode's diffusivity sums its couplings to the others by the heat flux, and we gave that sum's delta function a Gaussian's standard deviation of 1.3 meV, which is four spacings of the lower half of the modes. The modes have Bose–Einstein statistics, and the structure is frozen at every temperature. Anharmonicity, the long free paths of sound waves, any electrons' heat and a film's interfaces are left out.", "known_error": "It usually reads low, and it failed its check on films. For about 55 bulk oxide glasses at room temperature, it gave a median 0.8 of the measured value, and 0.65 to 1.1 for eight in ten. About a quarter of those were measured as diffusivities, which we multiplied by our own heat capacities. For 19 oxide and nitride films the median was 0.8 too, but that range was 0.5 to 1.6, and it predicted the changes between one laboratory's films no better than assuming none. In–Zn and In–Ga–Zn oxides read 0.45 to 0.75, and no oxide of Hf or Zr could be checked. Other temperatures are nearly unchecked, and the cold values can be much lower still, as Si₃N₄'s was at 100 K.", "at_300_k_w_per_m_k": 0.618, "along_x_y_and_z_at_300_k_w_per_m_k": [0.574, 0.683, 0.597], "by_temperature_w_per_m_k": {"100 K": 0.327, "150 K": 0.436, "200 K": 0.515, "250 K": 0.574, "300 K": 0.618, "400 K": 0.679, "500 K": 0.717, "600 K": 0.741}}, "dielectric_response": {"method": "Perturbation theory in r²SCAN+rVV10 by our DFT code, on a shifted 2×2×2 mesh, with the ions' part from the harmonic modes at Γ. One soft mode can dominate that part in a cell.", "known_error": "These weren't themselves checked against measurements. In 356 oxide cells both constants were a median 2% above those of a method in VASP, whose static constant erred by about 25% against measured oxides. That one was 1.6 to 1.8 times too high for five of nine films with much La or Zr, and only 0.4 to 0.6 of the four highest measured constants, those of Nb₂O₅, SrTa₂O₆, LaLuO₃ and a bismuth borate.", "electronic_dielectric_constant": 3.24, "static_dielectric_constant": 11.2, "mean_born_charges_e": {"Hf": 4.67, "O": -2.06, "Si": 3.46}}, "run_times": ["r²SCAN+rVV10 relaxation, perturbation theory with a field and Allen–Feldman sums in our DFT code (99 atoms): 639 s on 16 vCPUs (AMD EPYC)."]}